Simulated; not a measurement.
{"formula": "Bi2SiO5", "space_group": "Cmc2_1", "property": "phonon spectrum", "method": {"name": "harmonic phonons by finite displacements in r²SCAN", "program": "The DFT code for the forces and phonopy 4.13 for the interpolation, with our own scripts for the force constants and sums", "known_error": "In our tests of r²SCAN on insulators without moments, the highest optical frequency at Γ, without any longitudinal shift, was typically 1.3% from the measured one (91 crystals) and the entropy at 298 K 1.2% (62), with nine in ten within about 6 and 4%, but one soft polar mode was 30% too low."}, "notes": ["The force constants are from frozen waves at 6 distinct wavevectors, on a superlattice that is at least 10 Å across.", "The LO–TO splitting is from Born charges and ε∞ found by perturbation theory with r²SCAN.", "The optical frequencies at Γ are without the shift of the longitudinal modes.", "The sums over the modes are given whether or not the crystal survives to each temperature, and leave out anharmonicity and thermal expansion.", "An instability between the calculated wavevectors could be missed, as could a weak one to a uniform strain.", "The Debye temperature is that of a Debye spectrum with the same mean frequency, and can lie far from the usual one, which rests on the sound waves.", "The dispersion's lines are in the reciprocal axes of the conventional cell, and run from Γ up to the wave that doubles the primitive cell. A point with * is interpolated, which is least sure for the lowest branches, and can make a real mode imaginary. At ζ = 0 the longitudinal modes have their shift for that direction.", "Wavevectors q are in the reciprocal axes of the conventional cell.", "The vibrations are calculated without spin–orbit coupling, which can shift them with such heavy atoms.", "The remaining notes are on the crystal's structure and ground state.", "With spin–orbit coupling a gap in r²SCAN is usually too narrow, so it needn't be nearer the real one than the gap without."], "structure": {"cell": {"a": 15.236, "b": 5.49, "c": 5.34}, "sites": [["Bi", "8b", 0.1654, 0.2186, 0], ["Si", "4a", 0, 0.3223, 0.4382], ["O", "4a", 0, 0.4777, 0.7036], ["O", "8b", 0.0909, 0.1741, 0.4179], ["O", "8b", 0.2512, 0.4864, 0.2248]], "relaxed_in": "r²SCAN", "starting_structure": "a calculated one from the Materials Project"}, "values": {"has_imaginary_modes": false, "highest_frequency_cm-1": 1075, "optical_frequencies_at_gamma_cm-1": [56, 59, 72, 79, 90, 99, 112, 120, 126, 128, 139, 148, 151, 165, 177, 180, 218, 264, 275, 276, 289, 296, 317, 349, 350, 380, 381, 410, 433, 438, 441, 442, 479, 484, 538, 540, 567, 572, 676, 859, 929, 948, 963, 987, 1032], "highest_longitudinal_frequency_at_gamma_cm-1": 1075, "frequencies_at_zone_boundary_cm-1": {"q = (1, 0, 0)": [26, 30, 62, 66, 73, 81, 90, 91, 97, 106, 115, 133, 136, 138, 145, 167, 169, 190, 191, 220, 261, 265, 277, 290, 304, 316, 352, 362, 373, 380, 394, 432, 438, 446, 466, 480, 497, 539, 565, 574, 587, 676, 859, 929, 948, 962, 1032, 1075], "q = (0, 0, 1/2)": [38, 38, 62, 62, 86, 86, 97, 97, 119, 119, 140, 140, 143, 143, 163, 163, 171, 171, 244, 244, 273, 273, 290, 290, 322, 322, 382, 382, 408, 408, 442, 442, 443, 443, 461, 461, 516, 516, 546, 546, 617, 617, 887, 887, 970, 970, 1027, 1027], "q = (1/2, 1/2, 0)": [42, 52, 60, 61, 81, 86, 93, 99, 110, 112, 122, 126, 127, 135, 147, 153, 157, 167, 184, 239, 262, 272, 293, 307, 336, 343, 364, 373, 402, 403, 410, 448, 451, 453, 466, 480, 486, 508, 521, 577, 580, 672, 876, 933, 952, 961, 985, 1046], "q = (1, 0, 1/2)": [48, 48, 60, 60, 86, 86, 103, 103, 112, 112, 116, 116, 152, 152, 160, 160, 168, 168, 246, 246, 269, 269, 301, 301, 335, 335, 376, 376, 408, 408, 429, 429, 454, 454, 458, 458, 522, 522, 539, 539, 613, 613, 885, 885, 976, 976, 1025, 1025], "q = (1/2, 1/2, 1/2)": [48, 48, 50, 50, 81, 81, 84, 84, 115, 115, 125, 125, 158, 158, 164, 164, 171, 171, 268, 268, 295, 295, 303, 303, 367, 367, 369, 369, 412, 412, 428, 428, 448, 448, 471, 471, 512, 512, 523, 523, 614, 614, 893, 893, 967, 967, 1020, 1020]}, "dispersion_cm-1": {"(ζ, 0, 0)": {"ζ = 0": [0, 0, 0, 56, 59, 73, 79, 90, 99, 112, 126, 128, 139, 142, 148, 165, 166, 180, 206, 218, 265, 276, 282, 289, 296, 317, 349, 350, 380, 381, 410, 433, 438, 441, 461, 479, 496, 540, 567, 572, 587, 676, 859, 929, 949, 963, 1032, 1075], "ζ = 1/2*": [22, 23, 42, 59, 68, 72, 84, 91, 99, 110, 126, 128, 132, 144, 147, 165, 167, 184, 200, 219, 261, 273, 276, 293, 298, 318, 350, 356, 377, 381, 401, 436, 437, 441, 464, 479, 497, 539, 564, 574, 587, 676, 859, 929, 948, 962, 1032, 1075], "ζ = 1": [26, 30, 62, 66, 73, 81, 90, 91, 97, 106, 115, 133, 136, 138, 145, 167, 169, 190, 191, 220, 261, 265, 277, 290, 304, 316, 352, 362, 373, 380, 394, 432, 438, 446, 466, 480, 497, 539, 565, 574, 587, 676, 859, 929, 948, 962, 1032, 1075]}, "(0, ζ, 0)": {"ζ = 0": [0, 0, 0, 56, 72, 79, 90, 92, 99, 112, 120, 126, 128, 148, 151, 163, 171, 177, 180, 218, 264, 275, 289, 289, 317, 343, 349, 373, 380, 381, 410, 434, 441, 442, 479, 484, 514, 538, 540, 570, 572, 677, 904, 929, 949, 963, 987, 1051], "ζ = 1/2*": [37, 54, 59, 62, 85, 86, 91, 98, 109, 111, 124, 126, 131, 134, 146, 150, 159, 168, 184, 245, 251, 279, 292, 306, 336, 343, 368, 370, 402, 404, 409, 447, 452, 452, 467, 482, 487, 503, 523, 575, 582, 673, 876, 933, 952, 961, 984, 1046], "ζ = 1": [26, 30, 62, 66, 73, 81, 90, 91, 97, 106, 115, 133, 136, 138, 145, 167, 169, 190, 191, 220, 261, 265, 277, 290, 304, 316, 352, 362, 373, 380, 394, 432, 438, 446, 466, 480, 497, 539, 565, 574, 587, 676, 859, 929, 948, 962, 1032, 1075]}, "(0, 0, ζ)": {"ζ = 0": [0, 0, 0, 56, 59, 72, 90, 95, 103, 112, 120, 128, 139, 148, 151, 165, 177, 180, 183, 225, 264, 275, 276, 294, 296, 317, 350, 378, 380, 410, 416, 433, 438, 442, 479, 484, 538, 539, 547, 567, 572, 676, 859, 931, 963, 987, 989, 1032], "ζ = 1/4*": [27, 38, 49, 58, 79, 80, 94, 95, 109, 122, 137, 140, 141, 147, 162, 170, 172, 173, 193, 232, 264, 276, 291, 297, 314, 320, 353, 371, 387, 425, 431, 433, 439, 446, 468, 479, 509, 535, 550, 566, 577, 658, 868, 912, 964, 980, 1007, 1032], "ζ = 1/2": [38, 38, 62, 62, 86, 86, 97, 97, 119, 119, 140, 140, 143, 143, 163, 163, 171, 171, 244, 244, 273, 273, 290, 290, 322, 322, 382, 382, 408, 408, 442, 442, 443, 443, 461, 461, 516, 516, 546, 546, 617, 617, 887, 887, 970, 970, 1027, 1027]}}, "density_of_states": {"bin_width_cm-1": 100, "percent_of_modes": [16, 22, 9, 12, 17, 9, 2, 0, 3, 6, 3]}, "mean_frequency_cm-1": 367, "mean_frequency_by_element_cm-1": {"Bi": 107, "Si": 571, "O": 430}, "debye_temperature_of_the_mean_frequency_K": 704, "widest_gap_cm-1": 182, "branch_groups": [{"branches": 42, "range_cm-1": [0, 677], "kinetic_energy_percent": {"O": 61, "Bi": 29, "Si": 10}}, {"branches": 2, "range_cm-1": [859, 934], "kinetic_energy_percent": {"O": 72, "Si": 28}}, {"branches": 4, "range_cm-1": [948, 1075], "kinetic_energy_percent": {"O": 70, "Si": 30}}], "zero_point_energy_meV_per_atom": 68.2, "vibrational_free_energy_meV_per_atom": {"50 K": 68, "100 K": 65, "200 K": 53, "298 K": 33, "600 K": -64, "1000 K": -246}, "vibrational_entropy_J_per_K_mol_atoms": {"50 K": 2.7, "100 K": 7.5, "200 K": 16.0, "298 K": 22.9, "600 K": 37.6, "1000 K": 49.6}, "isochoric_heat_capacity_J_per_K_mol_atoms": {"50 K": 4.7, "100 K": 9.3, "200 K": 15.4, "298 K": 18.8, "600 K": 22.8, "1000 K": 24.1}, "isochoric_specific_heat_at_298_K_J_per_g_K": 0.286, "mean_on_site_force_constant_N_per_m": {"Bi": 204, "Si": 684, "O": 235}, "rms_displacement_along_one_axis_at_298_K_Å": {"Bi": 0.086, "Si": 0.069, "O": 0.1}, "rms_displacement_along_one_axis_at_0_K_Å": {"Bi": 0.032, "Si": 0.041, "O": 0.061}, "rms_displacement_by_axis_at_298_K_Å": {"Bi": {"a": 0.086, "b": 0.086, "c": 0.085}, "Si": {"a": 0.07, "b": 0.071, "c": 0.067}, "O": {"a": 0.102, "b": 0.102, "c": 0.096}}}, "ground_state": {"method": "r²SCAN", "program": "dft", "energy_above_hull_meV_per_atom": 11, "magnetic_order": "none"}, "notes_on_the_results": {"notes": ["The zone's boundary is listed only where a wave doubles the cell. The softest mode there has 96% of its kinetic energy on Bi, and moves the atoms mostly along b. Bi moves furthest.", "The remaining notes are on the crystal's structure and ground state.", "Without spin–orbit coupling, a wide gap in r²SCAN of an oxide of Bi is typically within about 10% of the measured edge of absorption."]}, "run_times": {"this_property": ["r²SCAN single point (16 atoms, 96 k-points): 26 s on 4 vCPUs (AMD EPYC).", "r²SCAN single point, 113 runs: from 8 s (16 atoms, 96 k-points) to 45 s (32 atoms, 48 k-points) on 16 vCPUs, summing to 38 min.", "r²SCAN DFPT permittivity and Born charges with their ground state (16 atoms, 36 k-points, further k-points of its own for the field's response): 14 s on 16 vCPUs (AMD EPYC).", "phonopy, phonon spectrum and thermal properties from given force constants (16 atoms): 4 s on 4 vCPUs (AMD EPYC).", "phonopy, phonon density of states from given force constants (16 atoms): 3 s on 4 vCPUs (AMD EPYC).", "phonopy, phonon dispersion from given force constants (16 atoms): 2 s on 4 vCPUs (AMD EPYC).", "Together these used 10 vCPU-hours."]}}